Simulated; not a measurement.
{"formula": "Na2BaU2O7", "space_group": "I4/mmm", "property": "refractive index and optical absorption", "method": {"name": "r²SCAN+U by independent particles, moved to HSE06's gap, without excitons, local fields, phonons or spin–orbit coupling", "program": "dft", "known_error": "We have no test on magnets, and in our tests on 54 other crystals with direct gaps over 1.2 eV, it missed the refractive index measured below the gap by 3% on average."}, "notes": ["In a magnet one shift for all transitions is crude, and those within an ion's own shell, which colour many such crystals, are missing. With uranium, spin–orbit coupling could lower the edge by anything from almost nothing to about 1.2 eV, and no value from this spectrum is corrected for that. If p, d or f levels of uranium form a band edge, spin–orbit coupling mixes them, which can brighten a weak or forbidden transition, though not one that parity forbids, and can shrink the spread between polarisations. r²SCAN+U misplaces the f levels of uranium, so the transitions from or to them are unreliable.", "Spin–orbit coupling, which is left out, splits a partly filled f shell, and may change the gap and this spectrum markedly.", "The onsets share the error of HSE06's gap. We have no test on such magnets, and in our tests on four magnetic dioxides of actinides HSE06 missed the measured gap by 0.3 eV on average.", "The remaining notes are on the crystal's structure and ground state.", "The ground state's moments on uranium are the spins alone, without the orbital moments that spin–orbit coupling brings. The real moments on uranium, and their order, may be quite different, or they may vanish.", "In our tests on UO₂, CeO₂ and CeF₃, the gap in r²SCAN+U was about 1 to 3 eV too narrow (against the measured gaps in Chen and Kaltsoyannis, J. Phys. Chem. C 126, 11426, 2022; Lukens et al., Chemical Science, 2023; and Itoh et al., Journal of Luminescence, 2009).", "With spin–orbit coupling a gap in r²SCAN+U is usually too narrow, so it needn't be nearer the real one than the gap without.", "r²SCAN+U can choose the wrong magnetic order, or give one to a crystal that really has none."], "caution": "Some of these results are doubtful; see the notes after them.", "values": {"refractive_index_at_long_wavelengths": 1.94, "electronic_permittivity": 3.75, "refractive_index_at_589_nm": 1.98, "refractive_index_at_589_nm_by_polarisation": {"across c": 1.97, "along c": 2.01}, "birefringence_at_long_wavelengths": 0.042, "birefringence_at_589_nm": 0.04, "abbe_number": 31, "onset_of_direct_absorption_at_1_per_μm_eV": 5.19, "onset_above_band_gap_eV": 1.38, "onset_of_direct_absorption_at_10_per_μm_eV": 5.31, "direct_absorption_at_589_nm_per_μm": 0, "efficiency_of_an_ideal_solar_cell_0.5_μm_thick_by_direct_absorption_percent": 0.1}, "structure": {"cell": {"a": 4.37, "c": 20.006}, "sites": [["Na", "4d", 0, 0.5, 0.25], ["Ba", "2a", 0, 0, 0], ["U", "4e", 0, 0, 0.3907], ["O", "2b", 0, 0, 0.5], ["O", "4e", 0, 0, 0.29], ["O", "8g", 0, 0.5, 0.0987]], "relaxed_in": "r²SCAN+U (U = 1 eV on uranium)", "starting_structure": "a calculated one from the Alexandria database"}, "ground_state": {"method": "r²SCAN+U", "program": "dft", "energy_above_hull_meV_per_atom": 4, "magnetic_order": "antiferromagnetic"}, "notes_on_the_results": {"notes": ["Every transition is moved up by 1.31 eV, which makes the least direct gap 3.84 eV, as in HSE06. The band gap in HSE06 is 3.80 eV, and without phonons nothing is absorbed between the two.", "The transition across r²SCAN+U's least direct gap is forbidden or nearly so: its Kane energy 2|p|²/m is under 0.01 eV. The first transition at that point whose mean Kane energy is 1 eV or more lies 1.46 eV higher.", "Direct absorption that is under 1 per μm, but can still matter in a thick piece, begins at the least direct gap of 3.84 eV.", "Some polarisation reaches 1 per μm at 3.87 eV, but from 4.20 to 4.94 eV none does, and only at 5.30 eV do they all. By axis, it is first reached at 3.87 eV across c and 5.30 eV along c. In between, the strongest absorption falls back to 0.12 per μm, at 4.28 eV.", "Up to 11 eV, the mean ε₂, smoothed by 0.1 eV, has peaks of 4.8 at 5.9 eV, 4.6 at 8.8 eV and 3.9 at 9.5 eV.", "A weaker band lies below the main absorption, and the onset at 1 per μm may be either's."]}, "run_times": {"this_property": ["HSE06 single point with band energies, 2 runs (24 atoms, 20 k-points, bands at 4 k-points, spin-polarised): 4.3 to 4.6 min each on 16 vCPUs (AMD EPYC).", "PBEsol+U single point, 2 runs (24 atoms, 15 k-points, spin-polarised): 41 to 43 s each on 4 vCPUs (Intel Xeon).", "PBEsol+U search for the lowest filling of the orbitals (24 atoms, 15 k-points, spin-polarised, light settings): 47 s on 4 vCPUs (Intel Xeon).", "r²SCAN+U single point with independent-particle optics, 2 runs (24 atoms, 100 k-points, spin-polarised): 38 s (1 k-point for the optics, 98 empty bands) and 16 min (137 empty bands, k·p interpolation between the k-points) on 16 vCPUs.", "Together these used 7.0 vCPU-hours."]}}